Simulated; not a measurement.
{"formula": "K5InO4", "space_group": "Pmmn", "property": "relaxed structure and formation energy", "method": {"name": "r²SCAN", "program": "dft", "known_error": "On oxides and halides in our tests, it missed measured formation enthalpies by 0.07 eV per atom and volumes by 1% on average. Its competing phases and elements may have used any of our builds. Put on one zero, their energies agreed within 0.13 meV per atom in nine of ten, but about one magnetic run in fifty ended in another state."}, "notes": ["A learned potential took the relaxation's first steps, and DFT finished it. No distortion of lower symmetry was looked for, except any that an order of spins or orbitals brings, so the crystal may be unstable against one.", "The hull is built from a list of measured and predicted phases of these elements, in the same method. Most of those were relaxed by a learned potential and then loosely by DFT, which in a few left the potential's cell as it was.", "A label such as K1 counts that element's sites, in the structure's order.", "The formation energy is relative to bcc K, tetragonal In and O₂ molecules.", "The gap of an oxide of Zn, Cd, In or tetravalent Sn in r²SCAN is often half the real one."], "structure": {"origin_choice": 2, "cell": {"a": 8.092, "b": 8.352, "c": 6.226}, "sites": [["K", "2a", 0.25, 0.25, 0.1678], ["K", "8g", 0.0127, 0.5588, 0.2599], ["In", "2b", 0.25, 0.75, 0.7865], ["O", "4e", 0.25, 0.5362, 0.9657], ["O", "4f", 0.5298, 0.25, 0.3905]], "relaxed_in": "r²SCAN", "before_relaxation": {"source": "a calculated one from the Alexandria database", "space_group": "Pmmn", "origin_choice": 2, "cell": {"a": 8.183, "b": 8.514, "c": 6.312}, "sites": [["K", "2a", 0.25, 0.25, 0.1698], ["K", "8g", 0.0115, 0.5586, 0.2593], ["In", "2b", 0.25, 0.75, 0.7873], ["O", "4e", 0.25, 0.5367, 0.9663], ["O", "4f", 0.5292, 0.25, 0.3907]]}}, "values": {"formation_energy_eV_per_atom": -1.464, "energy_above_hull_meV_per_atom": 13, "cohesive_energy_eV_per_atom": 3.26, "band_gap_eV": 2.3, "gap_is_direct": false, "least_direct_gap_eV": 2.35, "density_g_per_cm3": 2.95, "volume_Å3_per_atom": 21.04, "magnetic_order": "none", "dimensions_of_bonding": 3, "is_polar": false, "nearest_neighbours_Å": {"In–O": 2.09, "K–O": 2.65}, "neighbours": {"K1": "4 O (2 at 2.65 and 2 at 2.70 Å) [KO₄ tetrahedron, angles 104 to 124°]", "K2": "4 O at 2.66 to 2.73 Å [KO₄, with angles of 77 to 130°]", "In": "4 O (2 at 2.09 and 2 at 2.11 Å) [InO₄ tetrahedron, angles 106 to 117°]", "O1": "1 In at 2.11 Å and 5 K (2 at 2.66, 2 at 2.67 and 1 at 2.70 Å)", "O2": "1 In at 2.09 Å and 5 K (1 at 2.65, 2 at 2.70 and 2 at 2.73 Å)"}, "shortest_distances_of_other_pairs_Å": {"K–K": 3.15, "K–In": 3.35}, "lowest_mixture_of_other_formulas": [{"formula": "K8In2O7", "space_group": "P2_1/c", "share_of_atoms": 0.85, "formation_energy_eV_per_atom": -1.515, "structure_is_by_analogy": true}, {"formula": "K2O", "space_group": "Fm-3m", "share_of_atoms": 0.15, "formation_energy_eV_per_atom": -1.167, "structure_is_from": "the Materials Project"}], "energy_above_that_mixture_meV_per_atom": -1}, "notes_on_the_results": {"notes": ["The crystal lies 13 meV per atom above another structure of this formula, one from the Materials Project in space group P-1. That structure has a formation energy of −1.476 eV per atom and 19.2 Å³ per atom, and is listed with 160 atoms in its primitive cell. On its own mesh of k-points, that structure's gap is 2.7 eV in r²SCAN.", "The relaxed crystal is itself among the listed phases, one built by analogy with a form of Na₅InO₄.", "No moments survive from a start with parallel spins.", "The band gap is indirect, from the zone-boundary point k = (0.5, 0.5, 0) to Γ. The least direct gap lies at Γ. Here k is in the reciprocal axes of the conventional cell."]}, "run_times": {"relaxation_and_ground_state": ["The learned potential PET-MAD, first guess at the structure, which DFT may not use (20 atoms): 11 s on 4 vCPUs (AMD EPYC).", "r²SCAN single point, 2 runs (20 atoms): 39 s (96 k-points) and 49 s (24 k-points, spin-polarised) on 4 vCPUs (Intel Xeon).", "r²SCAN relaxation (20 atoms, 24 k-points, 4 steps): 11 s on 16 vCPUs (Intel Xeon).", "r²SCAN single point with band energies (20 atoms, 24 k-points, bands at 35 k-points): 6 s on 16 vCPUs (AMD EPYC).", "r²SCAN single point with band energies (20 atoms, 24 k-points, bands at 8 k-points): 24 s on 4 vCPUs (Intel Xeon).", "Together these used 13 vCPU-minutes."]}}